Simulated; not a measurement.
{"formula": "CaMg2Ga", "space_group": "P4/nmm", "property": "optical response and colour of a metal", "method": {"name": "r²SCAN", "program": "dft", "known_error": "In our tests on 21 metals, its reflectance near 633 nm missed the measured one by 4 percentage points in the median, but by 19 to 28 in copper, TiN and AuAl₂, and in an earlier test by 38 in VN."}, "notes": ["The spectrum is that of independent particles, without local fields or spin–orbit coupling. The free electrons' damping isn't calculated, but taken as 0.1 eV. The transitions between bands are smeared by 0.1 eV, and their lifetimes, which would smooth peaks and dips, are left out.", "A reflectance is a flat surface's at normal incidence, and the colour is that of its mirror reflection in daylight. They and ε are means over polarisations. The film is free-standing and has that mean ε, and the sunlight is AM1.5G. The sphere is far smaller than the wavelength, and a value for a range is a mean over photon energy.", "The lowest plasmon is taken as the first energy at which ε₁ rises through zero with an ε₂ under 2, or under 5 if that zero is sharp. The strongest peak of energy loss can lie far higher. Over 8 eV ε₁ often grazes zero, so the plasmon can be many eV wide, and another zero could have counted. Its energy hasn't been tested against measurement."], "caution": "The crystal's structure or ground state is in some doubt; see the notes after the results.", "structure": {"origin_choice": 2, "cell": {"a": 4.248, "c": 10.966}, "sites": [["Ca", "2c", 0.25, 0.25, 0.2536], ["Mg", "2a", 0.75, 0.25, 0], ["Mg", "2c", 0.25, 0.25, 0.57], ["Ga", "2c", 0.25, 0.25, 0.8304]], "relaxed_in": "r²SCAN", "starting_structure": "a calculated one from the Alexandria database"}, "values": {"unscreened_plasma_energy_of_free_electrons_eV": 4.73, "least_unscreened_plasma_energy_over_polarisations_eV": 1.68, "polarisation_of_plasmon_and_onset": "across c", "lowest_plasmon_eV": 11.66, "interband_onset_eV": null, "reflectance_percent": {"450 nm": 76, "550 nm": 73, "633 nm": 70, "650 nm": 70}, "permittivity_at_633_nm": {"ε1": -16, "ε2": 23}, "interband_ε2": {"0.5 eV": 23, "0.75 eV": 30, "1 eV": 43, "1.25 eV": 43, "1.5 eV": 34, "2 eV": 21, "3 eV": 4.7, "5 eV": 3.2}, "plasmonic_quality_−ε1/ε2_at_633_nm": 0.72, "colour_CIELAB": {"L*": 88, "a*": -2, "b*": -2, "C*": 3}, "sunlight_absorbed_by_an_opaque_piece_percent": 28, "daylight_through_a_10_nm_film_percent": 23, "width_of_hyperbolic_range_eV": 0.49, "absorption_of_a_small_sphere_in_water_um2_per_um3": {"400 to 700 nm": 19, "700 to 1350 nm": 3.9}, "mean_interband_ε2_from_800_to_2500_nm": 36}, "ground_state": {"method": "r²SCAN", "program": "dft", "energy_above_hull_meV_per_atom": 41, "magnetic_order": "none"}, "notes_on_the_results": {"notes": ["The free electrons' plasma energy is 4.73 eV (5.7 across c and 1.7 along c). The plasmon is given for light polarised across c, where the crystal conducts best. With the transitions between bands, the lowest plasmon lies at 11.66 eV, where that polarisation's ε₁ rises through zero and ε₂, with the free electrons' part, is 0.18.", "Up to 8 eV, the mean ε₂ of the transitions between bands has a local peak of 51 at 1.1 eV. For light polarised across c, the ε₂ of the transitions between bands is already over 1 at 0.3 eV, the lowest energy that is looked at, so no onset is given. A clear window, in which it stays under 1 just above the plasmon, is looked for only where the plasmon lies under 5 eV.", "At 633 nm, by axis, ε is −11 + 15i across c and −28 + 38i along c. Depending on the polarisation, it reflects 66% across c and 77% along c, a contrast of 11 points.", "The absorption of a small sphere of it in water has no strong, clear peak between 0.5 and 5 eV, but rises to 166 μm² per μm³ by 5 eV. The sphere's plasmon needs ε₁ near −3.5 and a small ε₂.", "From 0.3 eV, the lowest energy that is looked at, to 0.79 eV the crystal is hyperbolic: ε₁ is negative for one polarisation and positive for another, and in both larger in size than ε₂. The loss matters least at 0.51 eV, where ε is −95 + 47i across c and 50 + 25i along c. Its upper end is set by the negative ε₁, and just beyond it ε is −32 + 32i across c.", "The remaining notes are on the crystal's structure and ground state.", "The crystal lies 41 meV per atom above another structure of this formula, one from Alexandria in space group Cmcm."]}, "run_times": {"this_property": ["r²SCAN single point with independent-particle optics (8 atoms, 294 k-points, 147-point k-mesh for the optics, 112 bands, k·p interpolation between the k-points): 81 s on 4 vCPUs (Intel Xeon)."]}}